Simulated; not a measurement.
{"formula": "Ba2Sr(BO3)2", "space_group": "C2/m", "property": "Seebeck coefficient against doping and temperature", "of": {"carriers": "electrons"}, "method": {"name": "Boltzmann equation at a constant relaxation time, on HSE06's bands with spin–orbit coupling, as our own script fitted them to its levels and r²SCAN's", "program": "The DFT code and BoltzTraP2 26.3.1", "known_error": "In our only tests with gaps over 1 eV in r²SCAN, on three oxides and TiCoSb, whose gaps reach 2.2 eV, it fell short of all 14 measured coefficients, typically by a third."}, "notes": ["BoltzTraP2 interpolated the bands from 209 k-points that symmetry leaves distinct, and misses further points near the edges by about 1 meV.", "Each mass is that of one parabolic band with as many electrons and the same conductivity or Seebeck coefficient.", "The values without an axis are for grains of all orientations side by side. In so low a symmetry the axes are the conductivity's principal ones, which are found anew at each doping and temperature.", "While one sign of carrier conducts, the coefficient depends on how the relaxation time changes with energy, and not on its length. The second set of values has scattering in proportion to the density of states, which in doped crystals missed measurements by more, nearly always falling short, and sometimes had the wrong sign.", "The highest power factor is sought among the dopings of 10¹⁷ to 10²¹ per cm³ that give the coefficient the carriers' own sign, and leave the Fermi level within 0.5 eV of the gap.", "Doping only moves the Fermi level in the static crystal's bands, which is crude at 10²¹ per cm³. Phonon drag and polarons are left out, and whether the crystal can be so doped or so heated isn't calculated.", "The remaining notes are on the crystal's structure and ground state.", "The gap in r²SCAN is typically 20 to 30% too narrow, by our tests."], "values": {"net_doping_per_cm3": [1e+18, 1e+19, 1e+20, 1e+21], "seebeck_coefficient_microvolt_per_K": {"300 K": [-438, -245, -88, -22], "600 K": [-530, -333, -152, -43], "900 K": [-584, -387, -199, -64]}, "seebeck_coefficient_with_scattering_by_density_of_states_microvolt_per_K": {"300 K": [-387, -198, -57, -7], "600 K": [-478, -282, -109, -15], "900 K": [-530, -333, -148, -24]}, "seebeck_coefficient_by_axis_microvolt_per_K": {"best conducting": {"300 K": [-438, -245, -88, -22], "600 K": [-530, -333, -152, -44], "900 K": [-584, -387, -199, -64]}, "second": {"300 K": [-438, -244, -87, -21], "600 K": [-528, -332, -151, -42], "900 K": [-583, -385, -197, -61]}, "third": {"300 K": [-438, -245, -88, -22], "600 K": [-530, -334, -153, -44], "900 K": [-585, -388, -200, -65]}}, "conductivity_over_relaxation_time_1e18_per_ohm_m_s": {"300 K": [0.044, 0.44, 4.2, 33], "600 K": [0.042, 0.42, 4.1, 32], "900 K": [0.04, 0.4, 3.9, 32]}, "conductivity_over_relaxation_time_by_axis_1e18_per_ohm_m_s": {"best conducting": {"300 K": [0.064, 0.64, 6.1, 48], "600 K": [0.061, 0.61, 5.9, 47], "900 K": [0.059, 0.58, 5.7, 46]}, "second": {"300 K": [0.037, 0.36, 3.5, 26], "600 K": [0.035, 0.35, 3.3, 26], "900 K": [0.033, 0.33, 3.2, 25]}, "third": {"300 K": [0.032, 0.32, 3.0, 24], "600 K": [0.03, 0.3, 2.9, 24], "900 K": [0.029, 0.29, 2.8, 23]}}, "fermi_level_above_the_conduction_band_bottom_eV": {"300 K": [-0.07, 0.0, 0.11, 0.48], "600 K": [-0.19, -0.07, 0.09, 0.47], "900 K": [-0.33, -0.15, 0.06, 0.46]}, "conductivity_mass_in_electron_masses": {"300 K": [0.64, 0.64, 0.67, 0.86], "600 K": [0.67, 0.67, 0.69, 0.87], "900 K": [0.7, 0.7, 0.72, 0.89]}, "seebeck_mass_in_electron_masses": {"300 K": [0.65, 0.65, 0.66, 0.72], "600 K": [0.66, 0.66, 0.67, 0.73], "900 K": [0.67, 0.67, 0.68, 0.72]}, "highest_power_factor_over_relaxation_time_1e10_W_per_m_K2_s": {"300 K": 3.5, "600 K": 9.5, "900 K": 17}, "doping_at_that_power_factor_per_cm3": {"300 K": 5e+19, "600 K": 1e+20, "900 K": 2e+20}, "seebeck_coefficient_at_that_power_factor_microvolt_per_K": {"300 K": -129, "600 K": -134, "900 K": -139}, "gap_of_these_bands_eV": 5.33}, "structure": {"cell": {"a": 9.827, "b": 5.492, "c": 6.896, "beta": 119.61}, "sites": [["Ba", "4i", 0.2063, 0, 0.683], ["Sr", "2a", 0, 0, 0], ["B", "4i", 0.4485, 0, 0.2555], ["O", "4i", 0.2882, 0, 0.1666], ["O", "8j", 0.0303, 0.2825, 0.2946]], "relaxed_in": "r²SCAN", "starting_structure": "a calculated one, made by putting other elements into a structure from the Materials Project or the Crystallography Open Database and relaxing it with the learned potential PET-OMat"}, "ground_state": {"method": "r²SCAN", "program": "dft", "energy_above_hull_meV_per_atom": 0, "magnetic_order": "none"}, "notes_on_the_results": {"notes": ["The bands are r²SCAN's, corrected by a fit to HSE06's own levels at 54 k-points. Near the edges the fit misses a point that is left out of it by about 2 meV, on average.", "The bands have a gap of 5.33 eV, against a gap of 4.24 eV in r²SCAN with spin–orbit coupling.", "Within 0.3 eV of their bottom, the conduction bands have minima at Γ (one valley)."]}, "run_times": {"this_property": ["r²SCAN+SOC single point with band energies, 5 runs (11 atoms, 60 k-points): from 17 s (bands at 40 k-points) to 26 s (bands at 122 k-points) on 16 vCPUs (Intel Xeon), summing to 1.7 min.", "Gaussian-process model of a hybrid's correction to the bands, 3 runs: 1 to 2 s each on 4 vCPUs (AMD EPYC), summing to 4 s.", "HSE06+SOC single point with band energies, 2 runs (11 atoms, 36 k-points, light settings): 43 s (bands at 18 k-points) and 81 s (bands at 23 k-points) on 16 vCPUs (Intel Xeon).", "BoltzTraP2, band interpolation and Boltzmann transport (11 atoms, 10 bands, 209 irreducible k-points): 6 s on 4 vCPUs (AMD EPYC).", "BoltzTraP2, band interpolation and search for valleys (11 atoms, 10 bands, 209 irreducible k-points): 3 s on 4 vCPUs (AMD EPYC).", "Together these used 61 vCPU-minutes."]}}